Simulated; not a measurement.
{"formula": "Sr3CaO4", "space_group": "Cmmm", "property": "point defect", "of": {"defect": "interstitial H"}, "method": {"name": "r²SCAN supercell at one k-point, searched from several starting structures in PBEsol, corrected for its size, and set against HSE06's band edges", "program": "VASP 6.6.1, with our DFT code for the band edges and the permittivity, and pydefect 0.10.1 for the correction", "known_error": "Hydrogen's levels were 0.07 eV from measured ones on average in eight semiconductors, though in wide gaps it came out deep where a shallow state is also seen; formation energies were 0.5 eV off for Schottky and Frenkel pairs, nearly all in halides, and a like calculation of neutral oxygen vacancies was 0.8 eV off."}, "notes": ["Charges from +1 to −1 were calculated, in a supercell of 48 atoms whose images lie 9.5 Å apart. There, at one mean-value k-point, away from Γ, VASP relaxed eleven defect structures with PBEsol, and then, with r²SCAN, the best at each charge that the defect held. A relaxation stops, often at its first step in the second functional, once it is predicted to gain under 4 meV more in the first or 8 meV in the second, and that gain is counted. One that runs out of steps may have up to 50 meV left. The size correction (after Kumagai and Oba) uses a static permittivity of 17.9 to 18.6 by axis.", "Only its likeliest places were calculated, so a lower one may have been missed. Only the nearest neighbours are listed, so longer bonds may be left out. HSE06 often makes so wide a gap too narrow, by a few tenths of an eV or, in the widest, by over 2 eV, so levels may lie further from one edge or both than is given, and one just inside the true gap may be missed. The edges' error also passes into the formation energies of charged states, and of those with a shallow or localised carrier.", "The remaining notes are on the crystal's structure and ground state.", "The gap in r²SCAN is typically 20 to 30% too narrow, by our tests."], "caution": "Some of these results are doubtful; see the notes after them.", "values": {"host_band_gap_eV": 4.81, "stable_charges": [1, -1], "transition_levels": [{"charges": "+1/-1", "above_valence_band_eV": 3.36, "below_conduction_band_eV": 1.45}], "formation_energy_with_fermi_level_at_valence_band_top_eV": {"+1": -1.35, "-1": 5.37}, "formation_energy_with_fermi_level_in_mid_gap_eV": 1.06, "growth_for_these_energies": {"favours_the_defect": "most", "chemical_potentials_from_elements_at_0_K_eV": {"H": -0.71}, "in_equilibrium_with": ["H₂ gas at 1000 K and 1 bar"]}}, "structure": {"cell": {"a": 7.181, "b": 10.146, "c": 3.587}, "sites": [["Sr", "2a", 0, 0, 0], ["Sr", "4f", 0.25, 0.25, 0.5], ["Ca", "2b", 0.5, 0, 0], ["O", "4h", 0.2589, 0, 0.5], ["O", "4i", 0, 0.2551, 0]], "relaxed_in": "r²SCAN", "starting_structure": "a calculated one from the Alexandria database"}, "ground_state": {"method": "r²SCAN", "program": "our DFT code", "energy_above_hull_meV_per_atom": 27, "magnetic_order": "none"}, "notes_on_the_results": {"notes": ["Aligned by the mean electrostatic potential, HSE06's valence-band top lies 0.75 eV below r²SCAN's, and its conduction-band bottom 0.32 eV above r²SCAN's, whose gap is 3.74 eV with the supercell's settings. Unless it is said below, a deep level stays put while those edges move, so its depth changes by that edge's shift.", "The level (+1/−1) takes more than one electron at once (negative U), and there the charge 0 lies 0.71 eV higher with its electron self-trapped (and its self-interaction taken out).", "At a charge of +1, it has 1 O at 0.97 Å. At a charge of −1, it has 4 Sr at 2.13 to 2.17 Å and 4 O at 2.48 Å.", "These further numbers aren't settled. The distortion that traps the electron costs 2.62 eV, so that its light would peak at 1.46 eV.", "With the Fermi level at the valence-band top, the formation energy is 2.72 eV at a charge of 0. By these runs that charge is never stable.", "H₂ is taken as no richer than at 1000 K and 1 bar, and all else is at 0 K. Steam and hydrogen's other gaseous compounds are counted only as solids at 0 K, so in a crystal that hydrogen reduces easily the true formation energy is higher. With the Fermi level less than 1.35 eV above the valence-band top its energy is below zero, so it would form until it had pushed the Fermi level back."]}, "run_times": {"this_property": ["Our DFT code, r²SCAN single point (8 atoms, 80 k-points): 5 s on 4 vCPUs (AMD EPYC).", "Our DFT code, HSE06 single point with band energies, 2 runs (8 atoms, 54 k-points, bands at 1 k-point): 17 to 18 s each on 16 vCPUs (AMD EPYC).", "Our DFT code, r²SCAN single point with band energies (8 atoms, 128 k-points, bands at 4 k-points): 6 s on 4 vCPUs (AMD EPYC).", "Our DFT code, r²SCAN DFPT Γ-point phonons, permittivity and Born charges with their ground state (8 atoms, 80 k-points, further k-points of its own for the field's response): 9 s on 16 vCPUs (AMD EPYC).", "pydefect, finite-size charge corrections, 14 runs: 2 to 3 s each on 4 vCPUs, summing to 30 s.", "Its runs, timed or not, include those on the perfect crystal, and any on an element, but not those behind its hull of competing phases."]}}